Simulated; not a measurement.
{"formula": "Cu2ZrTeS2", "space_group": "C2/m", "property": "relaxed structure and formation energy", "method": {"name": "r²SCAN", "program": "dft", "known_error": "On compounds other than oxides and halides in our tests, it missed measured formation enthalpies by 0.06 eV per atom and volumes by 1.6% on average. Its competing phases and elements may have used any of our builds. Put on one zero, their energies agreed within 0.13 meV per atom in nine of ten, but about one magnetic run in fifty ended in another state."}, "notes": ["A learned potential took the relaxation's first steps, and DFT finished it. No distortion of lower symmetry was looked for, except any that an order of spins or orbitals brings, so the crystal may be unstable against one.", "The values with spin–orbit coupling rest on a further run, with no atom moved. All the others leave it out.", "The hull is built from a list of measured and predicted phases of these elements, in the same method. Most of those were relaxed by a learned potential and then loosely by DFT, which in a few left the potential's cell as it was.", "In our tests the cohesive energies of 22 transition metals missed by 0.4 eV per atom on average, and a compound carries its elements' errors in proportion.", "A label such as Cu1 counts that element's sites, in the structure's order.", "Our list of phases has no other structure of this formula, so none was compared.", "r²SCAN puts Cu's and Ag's filled d levels too high, so such a compound's gap is typically 0.6 to 1.1 eV too narrow, and can close."], "caution": "Some of these results are doubtful; see the notes after them.", "structure": {"cell": {"a": 19.455, "b": 3.854, "c": 6.899, "beta": 100.72}, "sites": [["Cu", "4i", 0.0529, 0, 0.1505], ["Cu", "4i", 0.2957, 0, 0.5186], ["Zr", "4i", 0.3415, 0, 0.9539], ["Te", "4i", 0.0773, 0, 0.7901], ["S", "4i", 0.2454, 0, 0.2083], ["S", "4i", 0.405, 0, 0.6813]], "relaxed_in": "r²SCAN", "before_relaxation": {"source": "a calculated one from the Open Quantum Materials Database", "space_group": "C2/m", "cell": {"a": 19.456, "b": 3.839, "c": 6.873, "beta": 99.19}, "sites": [["Cu", "4i", 0.0526, 0, 0.154], ["Cu", "4i", 0.296, 0, 0.525], ["Zr", "4i", 0.3414, 0, 0.9504], ["Te", "4i", 0.079, 0, 0.7897], ["S", "4i", 0.2456, 0, 0.2124], ["S", "4i", 0.4072, 0, 0.6729]]}}, "values": {"formation_energy_eV_per_atom": -0.859, "energy_above_hull_meV_per_atom": 79, "cohesive_energy_eV_per_atom": 4.47, "band_gap_eV": 0.27, "gap_is_direct": false, "least_direct_gap_eV": 0.34, "density_g_per_cm3": 5.36, "volume_Å3_per_atom": 21.18, "magnetic_order": "none", "formation_energy_with_spin_orbit_eV_per_atom": -0.856, "band_gap_with_spin_orbit_eV": 0.24, "least_direct_gap_with_spin_orbit_eV": 0.32, "dimensions_of_bonding": 3, "is_polar": false, "nearest_neighbours_Å": {"Cu–S": 2.18, "Zr–S": 2.43, "Cu–Te": 2.62}, "neighbours": {"Cu1": "2 S at 2.32 Å (112° apart), 2 Te at 2.62 and 2.64 Å, 1 Cu at 2.64 Å and 2 Zr at 3.00 Å [CuS₂Te₂ tetrahedron, angles 100 to 120°]", "Cu2": "4 S (1 at 2.18, 1 at 2.21 and 2 at 2.91 Å, the nearest two 135° apart), 2 Cu at 2.60 Å and 1 Zr at 2.97 Å [CuS₄, with angles of 83, 91, 121 and 135°]", "Zr": "4 S (1 at 2.43, 2 at 2.67 and 1 at 2.79 Å), 2 Te at 2.88 Å and 3 Cu (1 at 2.97 and 2 at 3.00 Å) [ZrS₄Te₂ octahedron, uneven bonds, angles 79 to 100°]", "Te": "2 Cu at 2.62 and 2.64 Å and 2 Zr at 2.88 Å", "S1": "3 Cu (1 at 2.18 and 2 at 2.91 Å) and 3 Zr (2 at 2.67 and 1 at 2.79 Å)", "S2": "3 Cu (1 at 2.21 and 2 at 2.32 Å) and 1 Zr at 2.43 Å"}, "shortest_distances_of_other_pairs_Å": {"Zr–Zr": 3.85}, "lowest_mixture_of_other_formulas": [{"formula": "CuZr4S8", "space_group": "F-43m", "share_of_atoms": 0.542, "formation_energy_eV_per_atom": -1.664, "structure_is_from": "the Materials Project"}, {"formula": "Cu7Te4", "space_group": "P-3m1", "share_of_atoms": 0.458, "formation_energy_eV_per_atom": -0.081, "structure_is_from": "OQMD"}], "energy_above_that_mixture_meV_per_atom": 79}, "notes_on_the_results": {"notes": ["With a gap as narrow as this crystal's, r²SCAN can put the wrong valley lowest, as it does in Ge.", "Through its 2 Te and 2 S, Cu1 shares edges with 1 Cu and 2 Zr, and corners with 4 Cu (Cu–S–Cu 112 to 118°) and 2 Zr. Through its 4 S, Cu2 shares a face with 1 Zr, edges with 2 Cu, and corners with 4 Cu (Cu–S–Cu 83 to 118°) and 7 Zr. Through its 2 Te and 4 S, Zr shares a face with 1 Cu, edges with 2 Cu and 4 Zr, and corners with 9 Cu.", "The formation energy is relative to fcc Cu, ω-Zr (lower in r²SCAN than its usual form), trigonal Te and orthorhombic S₈.", "No moments survive from a start with parallel spins.", "The band gap is indirect, from Γ to the zone-boundary point k = (0, 0, 0.5). The least direct gap lies at the zone-boundary point k = (0, 0, 0.5). Here k is in the reciprocal axes of the conventional cell.", "Spin–orbit coupling changes the gap by at most a third, and on average narrows the direct gaps by under a third of the least one, so the bands are taken not to be inverted by it."]}, "run_times": {"relaxation_and_ground_state": ["The learned potential PET-MAD, first guess at the structure, which DFT may not use (12 atoms): 13 s on 4 vCPUs (AMD EPYC).", "r²SCAN single point, 5 runs (12 atoms): from 12 s (60 k-points, light settings) to 28 s (160 k-points) on 4 vCPUs (Intel Xeon), summing to 1.7 min.", "r²SCAN relaxation (12 atoms, 100 k-points, 7 steps): 14 s on 16 vCPUs (Intel Xeon).", "r²SCAN single point with band energies (12 atoms, 96 k-points, bands at 146 k-points): 9 s on 16 vCPUs (AMD EPYC).", "r²SCAN single point with band energies (12 atoms, 96 k-points, bands at 10 k-points): 25 s on 4 vCPUs (Intel Xeon).", "r²SCAN+SOC single point with band energies, 2 runs (12 atoms, 60 k-points): 11 s (with a search for the band edges over many further k-points) and 24 s (bands at 9 k-points) on 16 vCPUs.", "Together these used 25 vCPU-minutes."]}}